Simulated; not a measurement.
{"material": "amorphous Ta₀.₆Hf₀.₄O₂.₃ on Ge₇Sn", "family": "amorphous insulators on silicon, germanium and other cubic channels", "design": {"channel": "Ge7Sn", "host": "Ta", "guest": "Hf", "share": 0.4, "nitrogen": 0}, "what": "band alignment of amorphous Ta₀.₆Hf₀.₄O₂.₃ and Ge₇Sn(001), as the mean of 10 stacks", "method": "A stack is periodic, with two abrupt interfaces on Ge₇Sn(001), and has no native oxide, interlayer, hydrogen or fixed charge. The insulator has just enough extra anions to take the electrons of the faces' cut bonds. The channel is an unstrained, ordered cell of eight atoms, and not a random alloy. The insulator was melted and quenched between the faces by the learned potential PET-MAD, with every mass set to 25 u, under restraints that keep the channel whole, its back bonds free of anions, the anions apart and the film unpolarised. Then r²SCAN relaxed it for up to about eight steps at one k-point, with the channel's inner planes held, and lined up the two sides by the potentials at their atoms. The insulator's edges are medians over 6 cells of the glass alone, which PET-MAD quenched and r²SCAN relaxed. They are from PBE0 with 1/ε∞ of exact exchange, in one snapshot of PET-MAD's zero-point and 300 K vibrations. The channel's edges are HSE06's at r²SCAN's lattice, with the valence edge raised as spin–orbit coupling raises r²SCAN's. The code is our DFT code, but for the channel's lattice and spin–orbit shift and the glass's ε∞, which are VASP's. The optical permittivity is from r²SCAN in VASP.", "check_against_measurements": {"summary": "This method failed its check, against internal photoemission from one group on 12 channels and photoemission from seven groups on silicon. Between channels, a change in the insulator's conduction edge over the channel's valence edge was 0.68 eV off (root mean square), where 0.5 was allowed and predicting no change gives 0.70. A change of insulator was 0.69 eV off for electrons, against 0.64, and 0.87 for holes, against 0.92. Without silica, both were about twice as far off as predicting no change. Against internal photoemission, the conduction edges of insulators other than silica lay 0.5 eV too low on silicon, on average, and 0.5 eV too high on germanium. Barriers for holes were 0.7 eV too high on average, and Al₂O₃'s and HfO₂'s on silicon 0.9 to 2.3 eV too high. Nine of the alloy channels weren't compared, SiGe among them. The channel's gap, which the barrier for electrons subtracts, is unchecked, as are the density, the permittivity and the bonds.", "properties": {}}, "caveats": ["The potential feels no long-range field, and it sets where the ions near the interface end up, and so the interface's dipole. Melting eight pairs again in r²SCAN moved their mean barriers by up to 0.7 eV, and the standard errors leave that out.", "A stack has a gap if r²SCAN gives it over 0.3 eV at its one k-point. The others are averaged in, and the mean is unsound if they are the majority.", "By our own rule, a cell is partly crystallised if its cations' strongest Bragg peak is over half a perfect crystal's. Glassy ones have 0.15 to 0.4 of it, and some lie between.", "The hybrid's gaps of these glasses can miss those of real films by about 2 eV either way. Silica's is 9.9 eV against a measured 8.9 (Afanas'ev and Stesmans, 2000)."], "caution": "Some of these results are doubtful; see the notes after them.", "percent_of_stacks_with_a_gap": 80.0, "channel_gap_ev": 0.019, "values": {"electron_barrier_ev": 2.218, "hole_barrier_ev": 3.394, "insulator_gap_ev": 5.631, "density_g_cm3": 7.55, "optical_permittivity": 4.013}, "standard_errors_of_sampling": {"electron_barrier_ev": 0.114, "hole_barrier_ev": 0.107, "insulator_gap_ev": 0.06, "density_g_cm3": 0.126, "optical_permittivity": 0.056}, "standard_deviation_between_stacks_ev": 0.305, "with_the_glass_edges_from": {"r2scan": {"electron_barrier_ev": 1.585, "hole_barrier_ev": 2.492}, "hse06": {"electron_barrier_ev": 1.976, "hole_barrier_ev": 3.167}, "dielectric_dependent_pbe0_at_rest": {"electron_barrier_ev": 2.361, "hole_barrier_ev": 3.551}}, "partly_crystallised_but_counted_with_the_rest": {"stacks": "0 of 10", "cells_of_the_glass": "0 of 6"}, "definitions": "The barrier for holes is the channel's valence edge less the insulator's, and that for electrons is the insulator's conduction edge less the channel's. By our own rule, the glass's valence edge passes over one filled level for every 20 anions, which in oxides usually puts it 0.2 to 0.7 eV under the highest, and with nitrogen can put it further. Its conduction edge passes over up to as many empty levels that are spread over fewer than ten atoms.", "notes_on_the_results": {"caveats": ["The channel has next to no gap in this calculation, and any that the real one has would lower the barrier for electrons."]}, "run_times": ["r²SCAN and HSE06 on the channel's crystal in our DFT code (8 atoms): 55 s on 16 vCPUs (Intel Xeon).", "melt, quench and vibrations of the glass with PET-MAD, 6 runs (99 atoms): 2,014 to 2,420 s each on 4 vCPUs (AMD EPYC).", "r²SCAN relaxation of the glass in our DFT code, 6 runs (99 atoms): 110 to 450 s each on 16 vCPUs (AMD EPYC, Intel Xeon).", "levels of the glass in our DFT code, once with HSE06 and twice with dielectric-dependent PBE0, 6 runs (99 atoms): 310 to 580 s each on 16 vCPUs (AMD EPYC, Intel Xeon).", "melt and quench of the insulator on the channel with PET-MAD, 10 runs (236 atoms): 723 to 1,510 s each on 16 vCPUs (AMD EPYC).", "r²SCAN relaxation of the stack in our DFT code, 10 runs (236 atoms): 329 to 1,243 s each on 16 vCPUs (Intel Xeon)."]}